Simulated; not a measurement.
{"formula": "TlMnFeCl5", "space_group": "P-1", "property": "effective masses", "method": {"name": "r²SCAN+U+rVV10 without spin–orbit coupling or phonons, as the bare bands' conductivity masses, averaged over each edge's carriers at 300 K", "program": "The DFT code and BoltzTraP2 26.3.1"}, "notes": ["A carrier's mass is the harmonic mean over directions.", "The distance to the next band is the least at one k-point, among the states within 0.1 eV of the edge.", "The moments are held in their order, which a real crystal may have lost at 300 K. Another order, even of nearly the same energy, can halve or double a heavy mass.", "Values are capped at 50 mₑ. A heavier mass is only rough, and the interpolation's noise can make it far too light.", "These masses can depend strongly on the U, and with the same U two codes differed by a quarter in one of our tests. Real carriers in such a crystal may hop as small polarons, which are left out.", "The remaining notes are on the crystal's structure and ground state.", "In our tests on five chlorides and bromides, the gap in r²SCAN with a U was up to 1.5 eV too narrow.", "r²SCAN+U+rVV10 can choose the wrong magnetic order, or give one to a crystal that really has none.", "With a U, an order of the d orbitals can distort a crystal far more than it really does."], "caution": "Some of these results are doubtful; see the notes after them.", "values": {"electron_mass_mₑ": "over 50", "electron_masses_by_direction_mₑ": {"at 5° from c": 29, "at 13° from a": "over 50", "at 3° from the normal to the ac plane": "over 50"}, "electron_density_of_states_mass_mₑ": 18, "effective_density_of_conduction_states_at_300_K_per_cm3": 2e+21, "distance_to_the_next_conduction_band_of_its_spin_eV": 0.0, "hole_mass_mₑ": 3.9, "hole_masses_by_direction_mₑ": {"at 28° from the normal to the ac plane": 2.9, "at 6° from [11−1]": 3.9, "at 21° from the normal to the bc plane": 5.9}, "hole_density_of_states_mass_mₑ": 2.9, "effective_density_of_valence_states_at_300_K_per_cm3": 1.3e+20, "distance_to_the_next_valence_band_of_its_spin_eV": 0.08}, "structure": {"cell": {"a": 6.945, "b": 7.259, "c": 9.155, "alpha": 109.98, "beta": 97.48, "gamma": 107.67}, "sites": [["Tl", "2i", 0.3629, 0.6988, 0.184], ["Mn", "1a", 0, 0, 0], ["Mn", "1b", 0, 0, 0.5], ["Fe", "2i", 0.3006, 0.6512, 0.6906], ["Cl", "2i", 0.0283, 0.1553, 0.7954], ["Cl", "2i", 0.0468, 0.6662, 0.8317], ["Cl", "2i", 0.2821, 0.8479, 0.5399], ["Cl", "2i", 0.2908, 0.3256, 0.5271], ["Cl", "2i", 0.3998, 0.2046, 0.0994]], "relaxed_in": "r²SCAN+U+rVV10 (U = 1.7 eV on Mn and 2.5 eV on Fe)", "starting_structure": "a calculated one from the Alexandria database"}, "ground_state": {"method": "r²SCAN+U+rVV10", "program": "dft", "energy_above_hull_meV_per_atom": 42, "magnetic_order": "antiferromagnetic", "kind_of_order_is_decided_in_this_method": false}, "notes_on_the_results": {"notes": ["Electrons: 28.7 mₑ at 5° from c, 110 at 13° from a and 1200 at 3° from the normal to the ac plane, with a harmonic mean of 67. Their density-of-states mass, with all bands and valleys, is 18.4 mₑ. At the edge's own wavevector, the next band of its spin lies 0.02 eV higher. Among the states within 0.1 eV of the edge, that vertical distance falls to zero.", "The magnetic cell is twice as large as the crystal's primitive cell. That folds the bands, so the next band can be the same one, brought from another wavevector.", "The remaining notes are on the crystal's structure and ground state.", "The crystal's relaxation began in space group C2/c with 16 atoms in the primitive cell, and didn't keep that symmetry.", "The magnetic order is undecided, since the lowest states are too close to rank with confidence.", "The gap depends on the order: in r²SCAN+U+rVV10 and on the same k-points, another state, with a net moment of 1.0 μB per formula unit, has a gap that is 0.18 eV narrower."], "on_the_method": {"known_error": "We have no test on magnets or on bands as narrow as its electrons' and holes', whose masses depend strongly on the functional and the U, and whose real carriers often hop as small polarons."}}, "run_times": {"this_property": ["r²SCAN+U+rVV10 single point with band energies, 7 runs (32 atoms, 64 k-points, spin-polarised): from 94 s (bands at 38 k-points) to 4.5 min (bands at 160 k-points) on 16 vCPUs (Intel Xeon), summing to 23 min.", "BoltzTraP2, band interpolation and Boltzmann transport (32 atoms, 12 bands, 344 irreducible k-points): 5 s on 4 vCPUs (AMD EPYC).", "Together these used 6.2 vCPU-hours."]}}